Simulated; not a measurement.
{"formula": "ScMgAuZn", "space_group": "F-43m", "property": "Mössbauer parameters", "of": {"nucleus": "197Au"}, "method": {"name": "r²SCAN", "program": "dft", "known_error": "In our tests on ten salts, and no alloy, its splittings missed the measured ones by 0.4 mm/s on average, and by as much where they were small."}, "notes": ["The parameters are for atoms at rest. They are calculated with harder PAW data than usual. Velocities are for the γ ray of 77.3 keV.", "The line was fitted to shifts from −1.47 to +2.45 mm/s, so one outside that range may be further off.", "The values leave out spin–orbit coupling."], "structure": {"cell": {"a": 6.588}, "sites": [["Sc", "4a", 0, 0, 0], ["Mg", "4b", 0.5, 0.5, 0.5], ["Au", "4c", 0.25, 0.25, 0.25], ["Zn", "4d", 0.75, 0.75, 0.75]], "relaxed_in": "r²SCAN", "starting_structure": "a calculated one from the Alexandria database"}, "values": {"sites": {"Au": {"isomer_shift_mm_per_s": null, "quadrupole_splitting_mm_per_s": 0}}}, "ground_state": {"method": "r²SCAN", "program": "dft", "energy_above_hull_meV_per_atom": 0, "magnetic_order": "none"}, "notes_on_the_results": {"notes": ["At Au the isomer shift comes out as +5.34 mm/s.", "By Löwdin's projections, Au's d orbitals hold 9.68 electrons. These counts move charge from anions to cations, so they compare only between sites with like neighbours, and to about 0.03 electron.", "The isomer shift is against a source in Pt, from the density at the nucleus by a straight line that is fitted to the measured shifts of 12 sites. It misses those by nearly a fifth of their range, so the shift isn't given as a value."]}, "run_times": {"this_property": ["r²SCAN single point with electric field gradients, 2 runs (4 atoms, 800 eV cutoff): 37 s (18×18×18 k-mesh) and 90 s (24×24×24 k-mesh) on 4 vCPUs (AMD EPYC).", "r²SCAN single point (4 atoms, 14×14×14 k-mesh): 14 s on 4 vCPUs (AMD EPYC).", "Together these used 9.4 vCPU-minutes."]}}